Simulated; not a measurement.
{"formula": "AgAl5S8", "space_group": "F-43m", "property": "band gap under pressure", "method": {"name": "r²SCAN, from cells of slightly less and more volume with the shape and atoms relaxed, at 0 K", "program": "dft", "known_error": "In our tests of r²SCAN on nine mostly stiff crystals without moments, the gap's dE/d ln V was on average 1.0 eV from the measured one and its dE/dP 7 meV per GPa, though a soft crystal's error per GPa can be many times that."}, "notes": ["The remaining notes are on the crystal's structure and ground state.", "r²SCAN puts Cu's and Ag's filled d levels too high, so such a compound's gap is typically 0.6 to 1.1 eV too narrow, and can close."], "caution": "Some of these results are doubtful; see the notes after them.", "values": {"gap_slope_with_pressure_meV_per_GPa": null, "gap_slope_with_log_volume_eV": null, "least_direct_gap_slope_with_log_volume_eV": null, "hydrostatic_bulk_modulus_GPa": 91.7}, "structure": {"cell": {"a": 10.12}, "sites": [["Ag", "4a", 0, 0, 0], ["Al", "4c", 0.25, 0.25, 0.25], ["Al", "16e", 0.6318, 0.6318, 0.6318], ["S", "16e", 0.3832, 0.3832, 0.3832], ["S", "16e", 0.8632, 0.8632, 0.8632]], "relaxed_in": "r²SCAN", "starting_structure": "a calculated one from the Materials Project"}, "ground_state": {"method": "r²SCAN", "program": "dft", "energy_above_hull_meV_per_atom": 27, "band_gap_eV": 1.93, "magnetic_order": "none"}, "notes_on_the_results": {"notes": ["With 2% less and more volume (steps of 0.02 in ln V), and the shape and atoms relaxed, the pressure changes by +1.92 and −1.75 GPa, which is a bulk modulus of 91.7 GPa.", "The r²SCAN gap changes by +48 meV when squeezed and by −59 meV when stretched. Those make no single slope. The squeezed side alone gives a dE/d ln V of −2.42 eV and the stretched side −2.93, and neither counts as a result.", "The least direct gap changes by +53 meV when squeezed and by −62 meV when stretched. Those make no single slope. The squeezed side alone gives a dE/d ln V of −2.63 eV and the stretched side −3.12, and neither counts as a result."]}, "run_times": {"this_property": ["r²SCAN relaxation in a fixed cell (14 atoms, 6×6×6 k-mesh, 1 step): 7 s on 4 vCPUs (AMD EPYC 9R45).", "r²SCAN relaxation in a fixed cell, 2 runs (14 atoms, 6×6×6 k-mesh, 3 steps): 8 to 10 s each on 16 vCPUs (AMD EPYC).", "r²SCAN single point with band energies, 3 runs (14 atoms, 4×4×4 k-mesh, bands at 10 k-points): 8 to 11 s each on 4 vCPUs (AMD EPYC), summing to 28 s.", "Together these used 7.1 vCPU-minutes."]}}